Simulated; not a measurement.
{"formula": "Na3Tl3CaBr8", "space_group": "R-3m", "property": "effective masses", "method": {"name": "r²SCAN+rVV10 without spin–orbit coupling or phonons, as the bare bands' conductivity masses, averaged over each edge's carriers at 300 K", "program": "The DFT code and BoltzTraP2 26.3.1", "known_error": "Without spin–orbit coupling, masses in compounds of Tl, Pb, Bi, Po or At can be far off, and in our tests on two lead chalcogenides were about four times the measured ones or more."}, "notes": ["A carrier's mass is the harmonic mean over directions.", "The distance to the next band is the least at one k-point, among the states within 0.1 eV of the edge.", "Spin–orbit coupling on its heavy atoms can change the masses markedly.", "Coordinates of k are in the reciprocal axes of the conventional cell.", "The remaining notes are on the crystal's structure and ground state.", "Without spin–orbit coupling, the gap in r²SCAN+rVV10 of a halide of Tl or Pb is typically about 10% too narrow.", "With spin–orbit coupling a gap in r²SCAN+rVV10 is usually too narrow, so it needn't be nearer the real one than the gap without."], "structure": {"cell": {"a": 8.522, "c": 23.006}, "sites": [["Na", "9d", 0.5, 0, 0.5], ["Tl", "9e", 0.5, 0, 0], ["Ca", "3b", 0, 0, 0.5], ["Br", "6c", 0, 0, 0.2379], ["Br", "18h", 0.1631, 0.8369, 0.5703]], "relaxed_in": "r²SCAN+rVV10", "starting_structure": "a calculated one from the Alexandria database"}, "values": {"electron_mass_mₑ": 0.57, "electron_masses_by_direction_mₑ": {"in the ab plane": 0.63, "along c": 0.49}, "electron_density_of_states_mass_mₑ": 0.56, "effective_density_of_conduction_states_at_300_K_per_cm3": 1.1e+19, "conduction_bottom_at": "Γ", "distance_to_the_next_conduction_band_eV": 0.61, "hole_mass_mₑ": 0.85, "hole_masses_by_direction_mₑ": {"in the ab plane": 2.1, "along c": 0.39}, "hole_density_of_states_mass_mₑ": 1.2, "effective_density_of_valence_states_at_300_K_per_cm3": 3.2e+19, "valence_top_at": "zone-boundary point k = (0, 0, 1.5)", "distance_to_the_next_valence_band_eV": 0.38}, "ground_state": {"method": "r²SCAN+rVV10", "program": "dft", "energy_above_hull_meV_per_atom": 31, "magnetic_order": "none"}, "run_times": {"this_property": ["r²SCAN+rVV10 single point with band energies, 6 runs (15 atoms, 25 k-points): from 6 s (bands at 19 k-points) to 29 s (bands at 320 k-points) on 16 vCPUs, summing to 1.7 min.", "BoltzTraP2, band interpolation and Boltzmann transport (15 atoms, 4 bands, 317 irreducible k-points): 9 s on 4 vCPUs (AMD EPYC).", "Together these used 28 vCPU-minutes."]}}